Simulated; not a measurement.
{"formula": "MgV6O5F19", "space_group": "P1", "property": "orbital make-up of the electronic states", "method": {"name": "r²SCAN+U+rVV10 (U = 1 eV on V), with Löwdin's projections of the states", "program": "our DFT code", "known_error": "In our tests on eleven compounds of Cr to Ni, VASP's U, which acts on other orbitals than our DFT code's, gave the d states 1 to 9 points more of the valence edge, in one made the lowest empty state another band's, and moved the d states' centre up by up to 0.4 eV and the anion's p down by up to 0.6 in the five where those were compared, while another choice of orbitals often changes a share by 10 to 60% of itself."}, "notes": ["Our DFT code projects the states on free atoms' orbitals, made orthogonal by Löwdin's method, and our own script averages over energy, so counts and shares are approximate.", "A shell's centre is the mean energy of the middle 80% of its filled states, over all its element's atoms, and its marks are the means around their 10% and 90% points. Its count includes its share of the bonds, so a formally empty shell has one too.", "What a shell has below the lowest energy that is counted, as in the 2s bands of N, O and F, is left out, so its count can be short.", "Energies are from the valence-band top, and states are counted down to −12 eV. A shell may have gaps between its marks, so its centre is a mean and needn't be a level. Weight in a distant band can pull a mark far out, and the centre too.", "The U lowers the filled states of the shell that it acts on and raises the empty ones, so these figures depend on its size.", "The shares of the highest filled and the lowest empty state are means over any states that are degenerate with them. Those within 0.3 eV can differ, since a flatter band nearby can outweigh that state.", "The rest of the states lies in shells that aren't named, such as most elements' outer s, or in no orbital, as between the atoms. Most metals' empty p shells aren't projected on, so their neighbours' counts and shares take in part of that weight.", "The remaining notes are on the crystal's structure and ground state.", "In our tests on five chlorides and bromides, the gap in r²SCAN with a U was up to 1.5 eV too narrow. We have tested no fluoride, whose gap may be several eV too narrow.", "r²SCAN+U+rVV10 can choose the wrong magnetic order, or give one to a crystal that really has none.", "A U can give moments to a compound with one d electron that really has none, as it does the metal SrVO₃, and VO₂, whose ions really pair."], "caution": "The crystal's structure or ground state is in some doubt; see the notes after the results.", "values": {"filled_shells": {"V 3d": {"electrons_per_atom": 2.7, "centre_eV": -4.96, "lower_mark_eV": -6.7, "upper_mark_eV": -1.2}, "O 2p": {"electrons_per_atom": 4.6, "centre_eV": -3.97, "lower_mark_eV": -6.0, "upper_mark_eV": -2.3}, "F 2p": {"electrons_per_atom": 5.5, "centre_eV": -4.63, "lower_mark_eV": -6.5, "upper_mark_eV": -3.1}}, "shares_within_0.3_eV_of_the_valence_band_top_percent": {"V 3d": 70, "F 2p": 25, "O 2p": 4, "the rest": 2}, "shares_within_0.3_eV_of_the_conduction_band_bottom_percent": {"V 3d": 79, "F 2p": 19, "O 2p": 1, "the rest": 2}, "shares_of_the_highest_filled_state_percent": {"V 3d": 69, "F 2p": 25, "O 2p": 4, "the rest": 2}, "shares_of_the_lowest_empty_state_percent": {"V 3d": 79, "F 2p": 17, "O 2p": 1, "the rest": 2}}, "structure": {"cell": {"a": 5.431, "b": 5.384, "c": 13.021, "alpha": 102.1, "beta": 89.82, "gamma": 91.32}, "sites": [["Mg", "1a", -0.0051, 0.002, -0.0199], ["V", "1a", 0.237, 0.6289, 0.8013], ["V", "1a", 0.2697, 0.3654, 0.1684], ["V", "1a", 0.2681, 0.9266, 0.4856], ["V", "1a", 0.6652, 0.1532, 0.8023], ["V", "1a", 0.7311, 0.8266, 0.1673], ["V", "1a", 0.7747, 0.4336, 0.4835], ["O", "1a", 0.4961, 0.5846, 0.1652], ["O", "1a", 0.4639, 0.9232, 0.8068], ["O", "1a", 0.4974, 0.4112, 0.8023], ["O", "1a", 0.4481, 0.7066, 0.4918], ["O", "1a", 1.0024, 0.2572, 0.479], ["F", "1a", 0.0085, 0.373, 0.8099], ["F", "1a", -0.0096, 0.0808, 0.1405], ["F", "1a", -0.0334, 0.756, 0.491], ["F", "1a", 0.2476, 0.0868, 0.6162], ["F", "1a", 0.2063, 0.369, 0.3007], ["F", "1a", 0.2356, 0.7286, 0.9468], ["F", "1a", 0.2427, 0.2627, 0.0188], ["F", "1a", 0.2068, 0.6085, 0.6691], ["F", "1a", 0.2441, 0.9063, 0.3507], ["F", "1a", 0.5215, 0.1917, 0.4769], ["F", "1a", 0.4892, 0.0772, 0.1631], ["F", "1a", 0.7243, 0.4537, 0.3532], ["F", "1a", 0.7603, 0.0687, 0.673], ["F", "1a", 0.7448, 0.77, 0.0227], ["F", "1a", 0.7451, 0.2232, 0.9443], ["F", "1a", 0.7265, 0.5433, 0.6173], ["F", "1a", 0.7734, 0.9387, 0.2988], ["F", "1a", 0.9905, 0.5905, 0.1628], ["F", "1a", 0.9634, 0.8777, 0.8255]], "relaxed_in": "r²SCAN+U+rVV10 (U = 1 eV on V)", "starting_structure": "a calculated one from the Materials Project"}, "ground_state": {"method": "r²SCAN+U+rVV10", "program": "our DFT code", "energy_above_hull_meV_per_atom": 48, "magnetic_order": "antiferromagnetic"}, "notes_on_the_results": {"notes": ["The remaining notes are on the crystal's structure and ground state.", "The crystal's relaxation moved far from the starting structure.", "Another structure of this formula, one from the Materials Project in space group P1 too but with its atoms arranged differently, lies 9 meV per atom below the crystal.", "The electrons with a U may settle in several states, and this is the lowest that a search found in this cell."]}, "run_times": {"this_property": ["Our DFT code, r²SCAN+U+rVV10 single point with density of states (62 atoms, 48 k-points, 320-point k-mesh for the density of states, spin-polarised): 40 min on 16 vCPUs (Intel Xeon)."]}}